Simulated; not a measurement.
{"material": "amorphous Ge₆₉Nb₂₆Ti₅ oxide", "family": "optical oxide films and glasses", "design": {"base": "Ge", "second": "Nb", "second_percent": 26, "third": "Ti", "third_percent": 5, "fourth": null, "fourth_percent": 0}, "nominal_atomic_percent": {"Ge": 22.04, "Nb": 8.31, "O": 68.05, "Ti": 1.6}, "method": "One cell of this glass, which learned potentials quenched from the melt and DFT then relaxed. One cell's values scatter about the glass's. Springs kept the hot anions from pairing. So fast a quench leaves more disorder than a real glass has, and the composition may really crystallise or unmix. VASP then calculated the cells in r²SCAN+rVV10 at one k-point, without spin. A cell counts as relaxed if no force is over 0.15 eV/Å. A learned potential proposes how the ions follow a strain or a field, and directions in which it slides are pinned. That can leave one cell's modulus a fifth too high. The moduli are Voigt's averages, an upper bound. Neighbours are counted within 1.32 times the cation's usual distance to its three nearest anions, and their means are over the cations. The mean bond length averages each kind of bond's median. The formation energy is from the elements' crystals and molecules, whose runs had their own cutoff and k-meshes, with no correction. The electrons' responses are plain r²SCAN's. The spectrum is of independent electrons on a finer mesh, with the empty bands raised by HSE06's shift. Tauc's line is fitted where α is 30,000 to 200,000 per cm, and no gap is given where it ends well below the cells' lowest transitions. The index is at 633 nm, from ε∞ in a finite field, with that spectrum's dispersion.", "check_against_measurements": {"summary": "Against measurements on dense films and bulk glasses of oxides and oxynitrides, this method's mean error, and its root-mean-square error in a change, were: density 1% low and 5% (45 cases); Young's modulus 18% low and 21% (29 cases); index 1% high and 3% (34 cases); dielectric constant κ 3% low and 37% (76 cases); Tauc gap 13% low and 23% (31 cases, and 1 with no value). Over amorphous materials of all sorts, they were 1% high and 2% for 50 bond lengths, and 1% high and 13% for 53 coordination numbers. No formation energy or thermal conductivity was compared.", "properties": {"density": {"bar": "met", "least_change_taken_as_resolved": "12%"}, "Young's modulus": {"bar": "missed, with an error in a change of 21% (23% among films), against a bar of 11% and 64% for predicting no change", "least_change_taken_as_resolved": "26%"}, "refractive index": {"bar": "missed, with an error in a change of 4.1% among films, against a bar of 3.5% and 19% for predicting no change", "least_change_taken_as_resolved": "7%"}, "dielectric constant κ": {"bar": "missed, with an error in a change of 37% (45% among films), against a bar of 15% and 90% for predicting no change", "least_change_taken_as_resolved": "57%"}, "Tauc gap": {"bar": "missed, with an error in a change of 23%, against a bar of 9% and 39% for predicting no change", "least_change_taken_as_resolved": "26%"}, "mean bond length": {"bar": "missed, with an error in a change of 2.7% among films, against a bar of 2% and 22% for predicting no change", "least_change_taken_as_resolved": "4%"}, "mean coordination number": {"bar": "missed, with an error in a change of 13% (15% among films), against a bar of 10% and 69% for predicting no change", "least_change_taken_as_resolved": "17%"}}}, "atoms_in_the_cell": {"Ge": 22, "Nb": 8, "O": 66, "Ti": 1}, "density_g_per_cm3": 3.79, "youngs_modulus_gpa": 52.681, "mean_coordination": 4.419, "mean_bond_length_angstrom": 1.815, "formation_energy_ev_per_atom": -2.101, "static_dielectric_constant": 8.766, "refractive_index": 1.78, "tauc_gap_ev": 4.828, "bulk_modulus_gpa": 31.6, "shear_modulus_gpa": 21.553, "electronic_dielectric_constant": 3.067, "hse06_gap_between_levels_at_gamma_ev": 4.762, "failures": [], "structure_from_the_learned_potential": {"cubic_cell_side_angstrom": 11.537, "positions_angstrom": {"Ge": [[7.201, 7.507, 2.695], [2.444, 7.651, 9.231], [9.517, 4.226, 8.314], [3.856, 4.674, 3.418], [6.508, 0.594, 3.5], [1.15, 2.031, 1.147], [4.919, 7.179, 4.868], [1.587, 0.052, 5.745], [10.26, 8.517, 11.1], [6.999, 6.187, 9.103], [1.314, 2.783, 4.093], [3.878, 9.501, 6.819], [0.303, 9.852, 3.163], [10.395, 7.282, 2.541], [7.535, 5.27, 0.469], [9.671, 9.086, 6.7], [10.834, 6.899, 8.387], [5.09, 4.358, 6.32], [3.899, 0.537, 1.765], [9.295, 11.14, 4.178], [4.074, 4.764, 9.048], [3.854, 3.384, 0.496]], "Nb": [[9.572, 3.113, 0.104], [8.205, 1.093, 9.368], [1.744, 10.293, 11.474], [6.903, 9.629, 0.144], [6.76, 9.541, 8.409], [7.983, 2.38, 5.93], [0.012, 11.123, 8.77], [10.056, 3.825, 3.567]], "O": [[6.763, 7.688, 8.281], [9.378, 3.051, 1.987], [9.429, 3.3, 6.887], [0.264, 2.445, 2.673], [3.011, 6.028, 9.582], [11.004, 5.148, 8.488], [5.094, 6.126, 6.238], [2.533, 1.455, 2.343], [8.514, 3.772, 4.502], [7.674, 10.793, 3.572], [2.195, 4.202, 3.604], [8.039, 9.583, 7.014], [11.319, 2.765, 0.081], [7.959, 1.232, 7.537], [3.974, 6.412, 3.612], [11.509, 8.162, 3.545], [6.335, 8.563, 1.602], [7.014, 3.615, 0.279], [4.159, 8.687, 5.306], [7.2, 5.865, 2.065], [6.933, 6.439, 10.84], [10.821, 7.471, 0.856], [4.446, 4.408, 1.785], [9.269, 1.199, 4.879], [10.278, 0.709, 9.397], [8.618, 1.423, 11.479], [6.524, 11.331, 0.594], [1.032, 0.491, 0.365], [2.369, 8.595, 10.684], [10.076, 7.384, 6.846], [10.384, 5.593, 3.009], [2.914, 10.907, 6.636], [2.053, 1.635, 5.156], [3.477, 10.809, 0.642], [10.472, 10.932, 2.876], [11.412, 3.492, 4.856], [8.718, 9.169, 0.101], [2.14, 3.32, 0.456], [6.57, 1.389, 5.038], [10.026, 9.894, 5.211], [5.719, 5.155, 8.631], [6.629, 3.581, 6.572], [4.344, 3.742, 10.42], [10.626, 9.665, 8.039], [1.69, 11.03, 9.578], [9.244, 5.027, 0.107], [3.525, 8.322, 8.038], [4.721, 3.818, 4.671], [6.948, 1.753, 2.281], [6.523, 7.543, 4.283], [5.359, 10.244, 7.443], [9.082, 3.095, 9.6], [0.913, 7.547, 8.406], [5.895, 9.2, 10.2], [11.346, 9.797, 10.662], [4.699, 1.811, 0.727], [9.866, 7.501, 9.731], [8.849, 8.02, 2.895], [7.844, 10.72, 9.518], [3.78, 3.986, 7.481], [1.146, 9.681, 1.64], [0.4, 0.274, 7.013], [1.336, 10.503, 4.407], [6.583, 1.571, 10.015], [8.405, 5.568, 8.345], [4.901, 11.528, 3.085]], "Ti": [[6.766, 1.76, 0.471]]}}, "structure_relaxed_by_dft": {"cubic_cell_side_angstrom": 11.471, "positions_angstrom": {"Ge": [[7.164, 7.514, 2.697], [2.448, 7.586, 9.179], [9.479, 4.177, 8.262], [3.871, 4.685, 3.342], [6.446, 0.552, 3.51], [1.111, 2.022, 1.147], [4.883, 7.183, 4.833], [1.56, 0.092, 5.744], [10.196, 8.455, 11.035], [6.96, 6.153, 9.027], [1.33, 2.798, 4.082], [3.842, 9.471, 6.795], [0.32, 9.79, 3.159], [10.361, 7.219, 2.528], [7.457, 5.268, 0.489], [9.647, 9.04, 6.632], [10.787, 6.854, 8.308], [5.071, 4.342, 6.249], [3.854, 0.514, 1.774], [9.25, 11.091, 4.098], [4.037, 4.693, 8.965], [3.817, 3.367, 0.469]], "Nb": [[9.484, 3.12, 0.128], [8.157, 1.073, 9.345], [1.759, 10.218, 11.402], [6.839, 9.578, 0.102], [6.714, 9.5, 8.347], [7.939, 2.355, 5.894], [0.015, 11.057, 8.744], [10.0, 3.772, 3.582]], "O": [[6.739, 7.649, 8.184], [9.291, 3.022, 2.001], [9.423, 3.22, 6.854], [0.238, 2.429, 2.695], [3.009, 5.964, 9.553], [10.966, 5.099, 8.432], [5.072, 6.111, 6.191], [2.483, 1.432, 2.353], [8.445, 3.766, 4.513], [7.627, 10.69, 3.53], [2.211, 4.2, 3.542], [8.034, 9.578, 6.986], [11.234, 2.775, 0.087], [7.93, 1.202, 7.516], [3.977, 6.426, 3.538], [0.007, 8.094, 3.547], [6.28, 8.531, 1.576], [6.967, 3.601, 0.292], [4.071, 8.665, 5.268], [7.128, 5.857, 2.091], [6.867, 6.42, 10.767], [10.803, 7.416, 0.844], [4.46, 4.431, 1.704], [9.243, 1.24, 4.764], [10.196, 0.683, 9.398], [8.545, 1.41, 11.457], [6.443, 11.269, 0.61], [1.047, 0.507, 0.301], [2.35, 8.505, 10.647], [10.031, 7.328, 6.756], [10.326, 5.529, 2.993], [2.849, 10.863, 6.674], [2.079, 1.66, 5.16], [3.493, 10.725, 0.623], [10.431, 10.868, 2.802], [11.379, 3.52, 4.875], [8.646, 9.07, 0.116], [2.104, 3.339, 0.496], [6.526, 1.302, 5.074], [10.011, 9.879, 5.158], [5.685, 5.101, 8.57], [6.6, 3.549, 6.539], [4.283, 3.613, 10.296], [10.633, 9.575, 7.973], [1.717, 10.922, 9.491], [9.173, 5.036, 0.128], [3.559, 8.278, 8.023], [4.752, 3.818, 4.583], [6.885, 1.74, 2.316], [6.495, 7.597, 4.291], [5.338, 10.233, 7.361], [9.007, 3.071, 9.561], [0.94, 7.488, 8.313], [5.812, 9.117, 10.111], [11.274, 9.75, 10.608], [4.648, 1.794, 0.749], [9.803, 7.45, 9.651], [8.826, 7.993, 2.883], [7.772, 10.623, 9.54], [3.74, 3.947, 7.382], [1.178, 9.639, 1.645], [0.356, 0.328, 6.998], [1.336, 10.463, 4.41], [6.521, 1.559, 9.986], [8.365, 5.521, 8.267], [4.828, 11.441, 3.12]], "Ti": [[6.708, 1.739, 0.494]]}}, "run_times": ["melt and quench on the learned potential PET-MAD-S 1.6 (with VASP's single points, to correct its pressure), 6 runs (97 to 100 atoms): 8,097 to 15,372 s each on 4 vCPUs (AMD EPYC).", "r²SCAN+rVV10 relaxation in VASP, 6 runs (97 to 100 atoms): 1,134 to 4,943 s each on 16 vCPUs (AMD EPYC, Intel Xeon).", "r²SCAN response to a field in VASP, 4 runs (97 to 100 atoms): 2,733 to 4,540 s each on 16 vCPUs (AMD EPYC).", "r²SCAN+rVV10 force constants in VASP, 4 runs (97 to 100 atoms): 1,445 to 2,541 s each on 16 vCPUs (AMD EPYC).", "r²SCAN+rVV10 elastic constants in VASP, 6 runs (97 to 100 atoms): 2,150 to 4,508 s each on 16 vCPUs (AMD EPYC).", "HSE06 levels in VASP, 4 runs (97 to 100 atoms): 334 to 437 s each on 16 vCPUs (AMD EPYC).", "r²SCAN optical spectrum in VASP, 4 runs (97 to 100 atoms): 1,069 to 1,325 s each on 16 vCPUs (AMD EPYC).", "r²SCAN response to a field in VASP (again, by damped steps, as the Born charges had missed their sum rule), 2 runs (97 to 100 atoms): 5,067 to 5,975 s each on 16 vCPUs (AMD EPYC)."]}